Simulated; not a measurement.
{"formula": "CsHgF3", "space_group": "Pm-3m", "property": "band gap", "method": {"name": "HSE06, without phonons or spin–orbit coupling, but for the values that name the coupling", "program": "dft", "known_error": "In our tests on 150 semiconductors to which it gave 1 to 4 eV, HSE06 missed the measured gap by 0.3 eV on average, and was up to about 1 eV too narrow in ionic ones."}, "notes": ["The change that spin–orbit coupling makes to the gap is from HSE06 made self-consistent with it.", "In our tests on 16 gaps under 4 eV, HSE06 with the coupling was 0.2 eV narrower than measured on average, and it can be 1 eV narrower in an ionic crystal."], "structure": {"cell": {"a": 4.586}, "sites": [["Cs", "1a", 0, 0, 0], ["Hg", "1b", 0.5, 0.5, 0.5], ["F", "3c", 0, 0.5, 0.5]], "relaxed_in": "r²SCAN", "starting_structure": "a measured one from the Crystallography Open Database"}, "values": {"band_gap_eV": 2.43, "gap_type": "indirect", "valence_top_at": "M", "conduction_bottom_at": "Γ", "least_direct_gap_eV": 4.85, "least_direct_gap_at": "Γ", "band_gap_with_spin_orbit_eV": 2.32, "least_direct_gap_with_spin_orbit_eV": 4.77}, "ground_state": {"method": "r²SCAN", "program": "dft", "energy_above_hull_meV_per_atom": 0, "band_gap_eV": 1.23, "band_gap_with_spin_orbit_eV": 1.11, "magnetic_order": "none"}, "run_times": {"this_property": ["HSE06 single point (5 atoms, 256 k-points): 8 s on 16 vCPUs (AMD EPYC).", "HSE06 single point with band energies (5 atoms, 54 k-points, bands at 1 k-point): 6 s on 16 vCPUs (AMD EPYC).", "HSE06+SOC single point with band energies (5 atoms, 54 k-points, bands at 1 k-point): 25 s on 16 vCPUs (AMD EPYC).", "Together these used 10 vCPU-minutes."]}}